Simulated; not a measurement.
{"material": "amorphous Dy₀.₈Mg₀.₂O₁.₄ on InP", "family": "amorphous insulators on silicon, germanium and other cubic channels", "design": {"channel": "InP", "host": "Dy", "guest": "Mg", "share": 0.2, "nitrogen": 0}, "what": "one cell of amorphous Dy₀.₈Mg₀.₂O₁.₄", "formula": "Dy32Mg8O56", "method": "Quenched from the melt with the learned potential PET-MAD, which also gave the vibrations, and relaxed with its cell in r²SCAN (our DFT code). The gap with vibrations is from one snapshot, so its difference from the gap at rest is noisy. A gap is at Γ. It passes over one filled level for every 20 anions, and up to as many empty ones that are spread over fewer than ten atoms. The optical permittivity is from r²SCAN in VASP.", "check_against_measurements": {"summary": "This method failed its check, against internal photoemission from one group on 12 channels and photoemission from seven groups on silicon. Between channels, a change in the insulator's conduction edge over the channel's valence edge was 0.68 eV off (root mean square), where 0.5 was allowed and predicting no change gives 0.70. A change of insulator was 0.69 eV off for electrons, against 0.64, and 0.87 for holes, against 0.92. Without silica, both were about twice as far off as predicting no change. Against internal photoemission, the conduction edges of insulators other than silica lay 0.5 eV too low on silicon, on average, and 0.5 eV too high on germanium. Barriers for holes were 0.7 eV too high on average, and Al₂O₃'s and HfO₂'s on silicon 0.9 to 2.3 eV too high. Nine of the alloy channels weren't compared, SiGe among them. The channel's gap, which the barrier for electrons subtracts, is unchecked, as are the density, the permittivity and the bonds.", "properties": {}}, "known_limit": "Where our DFT code holds a lanthanide's 4f shell in the core, it uses pslibrary's PAW files with an added f projector. That projector was set by agreement with VASP, so a repeat in VASP isn't wholly independent.", "caveats": ["The learned potential treated Dy as Y. DFT has Dy with its 4f shell in the core, so the edges leave out any 4f levels.", "By our own rule, a cell is partly crystallised if its cations' strongest Bragg peak is over half a perfect crystal's. Glassy ones have 0.15 to 0.4 of it, and some lie between.", "The hybrid's gaps of these glasses can miss those of real films by about 2 eV either way. Silica's is 9.9 eV against a measured 8.9 (Afanas'ev and Stesmans, 2000)."], "quench_ps": 14.1, "partly_crystallised": false, "density_g_cm3": 7.58, "optical_permittivity_zz": 3.756, "gap_ev": {"r2scan": 3.793, "hse06": 4.762, "dielectric_dependent_pbe0": 5.641, "dielectric_dependent_pbe0_with_vibrations": 5.558}, "cations": {"Dy": {"anions_around": 6.219, "median_bond_angstrom": 2.291}, "Mg": {"anions_around": 4.625, "median_bond_angstrom": 2.029}}, "largest_force_left_ev_angstrom": 0.035, "structure_from_learned_potential": {"lattice_angstrom": [[11.178, 0.0, 0.0], [0.0, 11.178, 0.0], [0.0, 0.0, 11.178]], "sites_fractional": [["O", 0.7262, 0.098, 0.2993], ["Dy", 0.3697, 0.6195, 0.1071], ["O", 0.6, 0.2774, 0.2071], ["Mg", 0.8291, 0.6665, 0.8161], ["Dy", 0.5442, 0.7201, 0.7636], ["O", 0.6615, 0.8358, 0.6469], ["O", 0.5033, 0.5365, 0.4725], ["Dy", 0.3422, 0.6607, 0.4863], ["O", 0.1133, 0.0895, 0.0297], ["O", 0.437, 0.3018, 0.4124], ["O", 0.3818, 0.036, 0.6197], ["O", 0.0955, 0.3107, 0.136], ["O", 0.775, 0.6012, 0.4617], ["Mg", 0.433, 0.459, 0.3222], ["Dy", 0.6592, 0.778, 0.0568], ["Dy", 0.8656, 0.1611, 0.5938], ["O", 0.6925, 0.5765, 0.7372], ["Mg", 0.4277, 0.2409, 0.2346], ["Dy", 0.2559, 0.4907, 0.7937], ["Mg", 0.1516, 0.9885, 0.8968], ["O", 0.6491, 0.0877, 0.6007], ["O", 0.2368, 0.5576, 0.9793], ["Dy", 0.8598, 0.2418, 0.2613], ["Dy", 0.6799, 0.9709, 0.7868], ["Dy", 0.3089, 0.1514, 0.4746], ["O", 0.5301, 0.5579, 0.2167], ["O", 0.4688, 0.064, 0.3795], ["O", 0.3015, 0.1119, 0.8718], ["O", 0.9508, 0.5945, 0.9153], ["O", 0.6871, 0.8507, 0.4001], ["O", 0.3978, 0.3439, 0.8802], ["O", 0.9527, 0.7874, 0.3762], ["Dy", 0.9906, 0.4441, 0.0261], ["Dy", 0.4525, 0.1799, 0.7546], ["O", 0.5366, 0.93, 0.1162], ["Dy", 0.6723, 0.4547, 0.1357], ["O", 0.302, 0.5806, 0.3067], ["O", 0.9643, 0.0698, 0.2426], ["Dy", 0.1455, 0.1311, 0.2228], ["Dy", 0.8147, 0.7879, 0.5393], ["O", 0.5308, 0.6344, 0.9685], ["O", 0.9303, 0.7434, 0.6878], ["O", 0.126, 0.3423, 0.874], ["O", 0.6076, 0.133, 0.8978], ["Dy", 0.3891, 0.9536, 0.9814], ["Mg", 0.968, 0.9196, 0.7359], ["O", 0.4278, 0.5537, 0.727], ["O", 0.8196, 0.1908, 0.0588], ["Dy", 0.7683, 0.2462, 0.8722], ["Dy", 0.5512, 0.4608, 0.8459], ["Dy", 0.1106, 0.711, 0.9385], ["O", 0.8546, 0.4254, 0.1933], ["O", 0.3449, 0.1133, 0.1442], ["Dy", 0.1671, 0.4475, 0.2626], ["O", 0.7063, 0.4086, 0.9552], ["Dy", 0.9292, 0.0267, 0.0198], ["Dy", 0.8299, 0.9309, 0.2953], ["O", 0.3045, 0.2736, 0.6427], ["Dy", 0.1488, 0.2002, 0.74], ["O", 0.4986, 0.9073, 0.8315], ["Dy", 0.0727, 0.6375, 0.5903], ["Dy", 0.6441, 0.0979, 0.1147], ["O", 0.4254, 0.7822, 0.6183], ["O", 0.8218, 0.3201, 0.7039], ["Dy", 0.3773, 0.9246, 0.2624], ["Dy", 0.5324, 0.9228, 0.5226], ["Mg", 0.1222, 0.3691, 0.5079], ["Dy", 0.613, 0.6682, 0.3576], ["Dy", 0.264, 0.2714, 0.0084], ["Dy", 0.2757, 0.8791, 0.6927], ["O", 0.1795, 0.7856, 0.5325], ["O", 0.0073, 0.8838, 0.9127], ["O", 0.5623, 0.3412, 0.6683], ["O", 0.0378, 0.5024, 0.4223], ["Dy", 0.9135, 0.6013, 0.297], ["O", 0.0515, 0.5726, 0.1577], ["O", 0.7861, 0.2872, 0.4507], ["Dy", 0.6111, 0.1964, 0.4305], ["O", 0.3205, 0.8082, 0.1161], ["O", 0.2102, 0.0011, 0.3663], ["O", 0.7801, 0.9349, 0.1077], ["O", 0.7444, 0.6647, 0.1964], ["Dy", 0.7217, 0.4463, 0.5925], ["O", 0.1806, 0.271, 0.37], ["O", 0.3437, 0.3798, 0.1701], ["O", 0.8598, 0.0681, 0.8053], ["O", 0.1202, 0.0062, 0.7229], ["Mg", 0.4198, 0.4145, 0.5835], ["O", 0.9235, 0.9663, 0.5464], ["O", 0.4519, 0.7915, 0.3791], ["Mg", 0.0752, 0.9045, 0.4487], ["O", 0.1629, 0.6596, 0.7581], ["O", 0.2547, 0.8529, 0.8844], ["O", 0.0434, 0.2376, 0.5872], ["O", 0.7261, 0.7982, 0.8796], ["O", 0.2296, 0.5008, 0.5768]]}, "structure_after_r2scan": {"lattice_angstrom": [[11.42, -0.167, 0.21], [-0.167, 10.861, -0.012], [0.21, -0.012, 11.116]], "sites_fractional": [["O", 0.7297, 0.0995, 0.2854], ["Dy", 0.3727, 0.6137, 0.1007], ["O", 0.5887, 0.2732, 0.2042], ["Mg", 0.8259, 0.6585, 0.8203], ["Dy", 0.5433, 0.7207, 0.7628], ["O", 0.659, 0.8377, 0.6455], ["O", 0.5016, 0.5392, 0.4671], ["Dy", 0.3408, 0.6542, 0.4912], ["O", 0.117, 0.1016, 0.0281], ["O", 0.4429, 0.3015, 0.4125], ["O", 0.3748, 0.0304, 0.6201], ["O", 0.0623, 0.3056, 0.1659], ["O", 0.7729, 0.6035, 0.4555], ["Mg", 0.4346, 0.4613, 0.3175], ["Dy", 0.652, 0.7778, 0.055], ["Dy", 0.8747, 0.1649, 0.5931], ["O", 0.6898, 0.5771, 0.7322], ["Mg", 0.4205, 0.235, 0.2366], ["Dy", 0.257, 0.4895, 0.7912], ["Mg", 0.1555, 0.9847, 0.9055], ["O", 0.6378, 0.0917, 0.6056], ["O", 0.2383, 0.552, 0.9804], ["Dy", 0.8741, 0.2446, 0.2565], ["Dy", 0.684, 0.9736, 0.7876], ["Dy", 0.3109, 0.1504, 0.4765], ["O", 0.5412, 0.5671, 0.2071], ["O", 0.4673, 0.0632, 0.3779], ["O", 0.3067, 0.1049, 0.8747], ["O", 0.9475, 0.5851, 0.9157], ["O", 0.6881, 0.8618, 0.4077], ["O", 0.3979, 0.3381, 0.8784], ["O", 0.9487, 0.7967, 0.3734], ["Dy", 0.9834, 0.433, 0.0298], ["Dy", 0.4592, 0.1678, 0.7509], ["O", 0.5333, 0.9295, 0.1187], ["Dy", 0.6698, 0.4419, 0.1343], ["O", 0.3069, 0.581, 0.3072], ["O", 0.9612, 0.0595, 0.2291], ["Dy", 0.1423, 0.1262, 0.2265], ["Dy", 0.8152, 0.7934, 0.5408], ["O", 0.522, 0.6386, 0.9592], ["O", 0.9254, 0.7387, 0.6887], ["O", 0.1275, 0.336, 0.8818], ["O", 0.6149, 0.1419, 0.8974], ["Dy", 0.3883, 0.9501, 0.9853], ["Mg", 0.969, 0.9178, 0.7431], ["O", 0.4284, 0.5468, 0.7204], ["O", 0.8294, 0.2171, 0.0521], ["Dy", 0.7719, 0.2578, 0.8668], ["Dy", 0.5489, 0.4576, 0.8413], ["Dy", 0.1062, 0.7033, 0.9533], ["O", 0.8442, 0.4368, 0.1957], ["O", 0.3371, 0.1061, 0.1456], ["Dy", 0.1649, 0.4536, 0.2597], ["O", 0.7011, 0.4202, 0.9497], ["Dy", 0.9317, 0.0421, 0.0132], ["Dy", 0.8199, 0.9146, 0.2721], ["O", 0.3156, 0.2725, 0.6463], ["Dy", 0.1583, 0.197, 0.7411], ["O", 0.5024, 0.9164, 0.8315], ["Dy", 0.0678, 0.631, 0.6011], ["Dy", 0.6452, 0.0995, 0.1079], ["O", 0.4214, 0.7784, 0.6242], ["O", 0.8335, 0.3338, 0.6971], ["Dy", 0.3723, 0.9189, 0.2681], ["Dy", 0.5287, 0.9233, 0.5281], ["Mg", 0.1219, 0.3687, 0.5039], ["Dy", 0.6151, 0.6757, 0.359], ["Dy", 0.2674, 0.2653, 0.0057], ["Dy", 0.2673, 0.8657, 0.699], ["O", 0.1752, 0.7805, 0.5342], ["O", 0.0072, 0.882, 0.9229], ["O", 0.5701, 0.3402, 0.6662], ["O", 0.0376, 0.5032, 0.4186], ["Dy", 0.9139, 0.6071, 0.2977], ["O", 0.0516, 0.5763, 0.15], ["O", 0.7943, 0.2815, 0.4478], ["Dy", 0.6163, 0.1927, 0.4221], ["O", 0.3207, 0.8017, 0.1203], ["O", 0.2068, 0.9992, 0.3689], ["O", 0.7709, 0.9479, 0.0829], ["O", 0.7579, 0.71, 0.2057], ["Dy", 0.7266, 0.4464, 0.5882], ["O", 0.192, 0.2733, 0.3688], ["O", 0.3412, 0.3782, 0.1671], ["O", 0.8634, 0.0763, 0.8057], ["O", 0.1236, 0.0006, 0.7319], ["Mg", 0.434, 0.4081, 0.5816], ["O", 0.9288, 0.9672, 0.5625], ["O", 0.4542, 0.7914, 0.3835], ["Mg", 0.0724, 0.9024, 0.4521], ["O", 0.1624, 0.6627, 0.7633], ["O", 0.2528, 0.846, 0.8951], ["O", 0.0534, 0.2315, 0.5912], ["O", 0.7224, 0.7952, 0.876], ["O", 0.2184, 0.4989, 0.5828]]}, "run_times": ["r²SCAN and HSE06 on the channel's crystal in our DFT code (8 atoms): 28 s on 16 vCPUs (AMD EPYC).", "melt, quench and vibrations of the glass with PET-MAD, 6 runs (96 atoms): 2,315 to 2,962 s each on 4 vCPUs (AMD EPYC).", "r²SCAN relaxation of the glass in our DFT code, 6 runs (96 atoms): 80 to 726 s each on 16 vCPUs (AMD EPYC, Intel Xeon).", "levels of the glass in our DFT code, once with HSE06 and twice with dielectric-dependent PBE0, 6 runs (96 atoms): 178 to 301 s each on 16 vCPUs (AMD EPYC, Intel Xeon).", "melt and quench of the insulator on the channel with PET-MAD, 10 runs (244 atoms): 719 to 1,445 s each on 16 vCPUs (AMD EPYC, Intel Xeon).", "r²SCAN relaxation of the stack in our DFT code, 10 runs (244 atoms): 234 to 783 s each on 16 vCPUs (AMD EPYC, Intel Xeon)."]}